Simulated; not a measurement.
{"formula": "Ge3N4", "space_group": "Fd-3m", "property": "point defect", "of": {"defect": "O on N's site"}, "method": {"name": "DD-RSH-CAM supercell at one k-point, with the atoms held where r²SCAN left them after a search in PBEsol, and corrected for its size", "program": "VASP 6.6.1, with our DFT code for the band gap and the permittivities, and pydefect 0.10.1 for the correction", "known_error": "Seventeen donors' levels were 0.19 eV from measured ones on average, but the six deeper than 0.1 eV were 0.4 off and the worst 1.7."}, "notes": ["Charges from +1 to −1 were calculated, in a supercell of 84 atoms whose images lie 10.1 Å apart. There, at one mean-value k-point, away from Γ, VASP relaxed nine defect structures with PBEsol, and then, with r²SCAN, the best at each charge that the defect held. A relaxation stops, often at its first step in the second functional, once it is predicted to gain under 4 meV more in the first or 8 meV in the second, and that gain is counted. One that runs out of steps may have up to 50 meV left. The size correction (after Kumagai and Oba) uses a static permittivity of 14.8.", "Only the nearest neighbours are listed, so longer bonds may be left out.", "The remaining notes are on the crystal's structure and ground state.", "The gap in r²SCAN is typically 20 to 30% too narrow, by our tests."], "caution": "Some of these results are doubtful; see the notes after them.", "structure": {"origin_choice": 2, "cell": {"a": 8.215}, "sites": [["Ge", "8a", 0.125, 0.125, 0.125], ["Ge", "16d", 0.5, 0.5, 0.5], ["N", "32e", 0.2581, 0.2581, 0.2581]], "relaxed_in": "r²SCAN", "starting_structure": "a calculated one from the Materials Project"}, "values": {"host_band_gap_eV": 3.83, "stable_charges": [1, -1], "transition_levels": [{"charges": "+1/-1", "above_valence_band_eV": 3.55, "below_conduction_band_eV": 0.29}]}, "ground_state": {"method": "r²SCAN", "program": "our DFT code", "energy_above_hull_meV_per_atom": 108, "magnetic_order": "none"}, "notes_on_the_results": {"notes": ["VASP then ran DD-RSH-CAM on three of the defect's structures and on the perfect cell, with the atoms held. Those are the states that were stable in r²SCAN or might become so, and the hybrid hasn't tested any other charge. The valence-band top is the perfect cell's highest level, moved by r²SCAN's step from its k-point to the true top, and the gap of 3.8 eV is DD-RSH-CAM's by our DFT code. DD-RSH-CAM's share of exact exchange falls from 100% at short range to 16% at long range, which is the inverse of the crystal's electronic permittivity, and is half way between at 0.3 Å.", "As the Fermi level rises through the gap, the defect's charge goes from +1 to −1. (+1/−1) lies 3.55 eV above the valence-band top and 0.29 eV below the conduction-band bottom. It takes more than one electron at once (negative U), and there the charge 0 lies 0.26 eV higher by a hydrogen-like estimate.", "Counting from the valence-band top, the study from r²SCAN's energies, in HSE06's gap of 3.4 eV, has (+1/−1) at 3.40 eV. That puts (+1/−1) 0.04 eV below HSE06's conduction-band bottom.", "At a charge of +1, it has 4 Ge at 1.91 to 2.10 Å, where N had 4 Ge at 1.89 to 1.99 Å. At a charge of −1, it has 3 Ge at 1.94 to 1.98 Å, where N had 4 Ge at 1.89 to 1.99 Å (of which 1 Ge is now 2.90 Å away), and one Ge atom has moved 0.9 Å away from the defect's site.", "At a charge of −1, DD-RSH-CAM leaves a force of 0.7 eV/Å, net of any in the perfect cell, on an atom, so that state might gain up to some tenths of an eV by relaxing.", "The remaining notes are on the crystal's structure and ground state.", "The crystal lies 108 meV per atom above another structure of this formula, one from the Materials Project in space group P31c."]}, "run_times": {"this_property": ["Our DFT code, r²SCAN DFPT permittivity and Born charges with their ground state (14 atoms, 5×5×5 k-mesh, further k-points of its own for the field's response): 10 s on 16 vCPUs (AMD EPYC).", "Our DFT code, RPA@r²SCAN dielectric matrix at one q-point with its ground state (14 atoms, 4 k-points, 1,244 empty bands, 150 eV screening cutoff): 7 s on 16 vCPUs (AMD EPYC).", "Our DFT code, DD-RSH-CAM single point (14 atoms, 4×4×4 k-mesh): 9 s on 16 vCPUs (AMD EPYC).", "Our DFT code, DD-RSH-CAM's screened stand-in single point with band energies (14 atoms, 4×4×4 k-mesh, bands at 1 k-point): 22 s on 16 vCPUs (AMD EPYC).", "Our DFT code, r²SCAN single point (14 atoms, 4×4×4 k-mesh): 5 s on 4 vCPUs (AMD EPYC).", "Our DFT code, HSE06 single point with band energies (14 atoms, 4×4×4 k-mesh, bands at 1 k-point): 16 s on 16 vCPUs (AMD EPYC).", "Our DFT code, r²SCAN single point with band energies (14 atoms, 5×5×5 k-mesh, bands at 4 k-points): 6 s on 4 vCPUs (AMD EPYC).", "Our DFT code, r²SCAN DFPT Γ-point phonons, permittivity and Born charges with their ground state (14 atoms, 5×5×5 k-mesh, further k-points of its own for the field's response): 42 s on 4 vCPUs (AMD EPYC 9R45).", "pydefect, finite-size charge corrections, 14 runs: 2 to 3 s each on 4 vCPUs (AMD EPYC), summing to 35 s.", "Its runs, timed or not, include those on the perfect crystal, and the semilocal search for the defect's structures."]}}